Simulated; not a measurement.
{"title": "On GaF₃(01-12) at its fivefold site, one Ga atom takes 2 I in exchange for the surface's halide", "sort": "ligand exchange", "process": "A model of a step in thermal atomic layer etching. Materials and reagents are varied systematically, so this pair needn't be a known or workable etch.", "surface": "GaF₃(01-12) at its fivefold site. The reacting atom is one of the top Ga atoms, chosen for its low coordination. It starts with 5 F as neighbours, of which no F is terminal.", "notation": "Each energy is that of its equation's right side less the left, so it's negative where energy is released. What isn't in square brackets is a gas.", "series": [{"series": "On fluorides and fluorinated surfaces, a metal atom takes 2 I in exchange for the surface's halide", "what_changes": "the surface", "here": "GaF₃(01-12) at its fivefold site"}, {"series": "On surfaces of GaF₃, a metal atom takes 2 I in exchange for the surface's halide", "what_changes": "the face or the site", "here": "GaF₃(01-12) at its fivefold site"}, {"series": "On the fivefold site of the (01-12) face of a trifluoride of corner-sharing octahedra, a metal atom takes 2 I in exchange for the surface's halide", "what_changes": "the compound", "here": "GaF₃"}, {"series": "On GaF₃(01-12) at its fivefold site, one Ga atom takes 2 of an anionic ligand in exchange for the surface's halide", "what_changes": "the ligand", "here": "I"}, {"series": "On GaF₃(01-12) at its fivefold site, one Ga atom takes one I after another", "what_changes": "their number", "here": 2}], "method": {"slab": "The slab was cut from the crystal, at r²SCAN+rVV10's lattice, as a stoichiometric and nonpolar one whose ending the learned potential PET-MAD chose. Both its sides were relaxed in r²SCAN+rVV10 before its lowest atoms were held. For this record DFT relaxed all but the 56 held atoms of the slab's 192 (Ga₄₈F₁₄₄), in a periodic cell of 14.21 by 14.21 Å at 86° (2.01 nm²) that is 30 Å high.", "dft": "Plane-wave PAW DFT in our DFT code, with a cutoff of 570 eV (around which the plane waves fade out), the Γ point alone, Gaussian smearing of 0.02 eV and a dipole correction. Each gas is one molecule in a box, at the same cutoff. Structures were converged on r²SCAN+rVV10's own forces, to 0.03 eV/Å unless a doubt says otherwise, by our optimiser, in which a learned potential only chooses the next point. Each energy is then a single point with a search for lower electronic states, magnetic ones included. The values in HSE06-D3(BJ), rev-vdW-DF2, RPBE and ωB97M-V are such single points on r²SCAN+rVV10's structures, and not those methods' own minima or saddles. RPBE has no dispersion term, so can put a state that dispersion binds, as it does a large adsorbed molecule, far too high.", "search": "Each changed surface was searched with the potential PET-MAD-S 1.6, learned from r²SCAN without spin, with D3(BJ) added, in 144 to 480 relaxations from random starts, short hot dynamics, ligands placed anew and hops of anions. Only forms in which every ligand is whole and bonded to the reacting atom, and no other metal atom has moved by over 1.6 Å, were counted. Those counts include a deeper search, from new starts and with more moves of anions, for the surface with 2 I on its Ga atom and 2 F fewer and the surface without its Ga atom and 3 F. The vacancy was also searched without the limit on moves. More starts were then made from these states' forms and their relatives' (with other ligands, or more or fewer, on this slab or a like one), and most were first relaxed and ranked with a second learned potential. Such a start led DFT to the given form of [the surface without its Ga atom and 3 F, with its other metal atoms free to change sites]. This record's counts and times leave out that ranking, and the starts that weren't kept. Molecules' shapes and spins were searched with the learned potential OrbMol-v2. DFT relaxed the lowest one or few of each, and its own lowest is given. A lower form may exist.", "crystal": "The bulk crystal is GaF₃ in the space group R-3c, relaxed in r²SCAN+rVV10, with a 5×5×5 mesh of k-points."}, "known_errors": ["This sort missed our check against the temperatures at which chlorosilanes and TiCl₄ begin to etch fluoride powders, which tests only an order. Over 17 cases, the energy of an atom's whole removal from one flat face in r²SCAN+rVV10 put 28 of 38 like pairs (74%) in the measured order, where the mark was 75% and chance gives 50%. Those cases rest on seven slabs, and no other ligand or sort of surface was tested.", "A search with twice the effort and another seed led DFT to a form of one of the changed surfaces over 0.1 eV lower in 11 of 46 repeated cases (by up to 1.33 eV). Those repeats were made without any deeper search. On halides, slabs with 1.5 to 2.1 times the atoms changed 12 cases' energies by 0.076 eV on average (2.1% of their mean size), and by at most 0.22. VASP, on the same structures and where it found the same total moments, changed 26 cases' energies by 0.035 eV on average (1.3% of their mean size), and by at most 0.18. A finer k-mesh changed 24 cases' energies by 0.007 eV on average (0.2% of their mean size), and by at most 0.08.", "With two or more ligands on the atom, one search alone can miss a far lower form. ", "Molecules and crystals passed our check of the changes between like cases, against measured or tabulated enthalpies, which include the vibrations that these energies lack. r²SCAN+rVV10's mean errors, with their shares of the enthalpies' mean size, were 0.17 eV (5%) for 19 sublimations of halides, 0.10 eV (9%) for 13 gaseous dimers and adducts, 0.31 eV (33%) for 9 gas reactions that each exchange two to four F for Cl (half of it from InF₃ alone) and 0.33 eV (35%) for 4 reactions that form gaseous acetylacetonates. In the first two groups its values mostly lie above the enthalpies. On r²SCAN+rVV10's structures the four shares were 4, 8, 50 and 52% in HSE06-D3(BJ); 11, 10, 39 and 46% in rev-vdW-DF2; 43, 42, 41 and 53% in RPBE; 4, 5, 35 and 24% in ωB97M-V.", "Energies are electronic ones, extrapolated to no smearing, with no zero-point, thermal or entropy terms and no spin–orbit coupling. They hold for this slab and coverage, and the slab's size wasn't varied for this case.", "These are differences between minima. No barrier was calculated, nor any decomposition of the ligands, and each gas is the one written molecule, though some would condense or form larger ones."], "values": [{"quantity": "energy to take up the last ligand from its acid", "definition": "[the surface with 1 I on its Ga atom and 1 F fewer] + HI → [the surface with 2 I on its Ga atom and 2 F fewer] + HF", "eV": {"r²SCAN+rVV10": 0.11, "HSE06-D3(BJ)": 0.0, "rev-vdW-DF2": 0.07, "RPBE": 0.56, "ωB97M-V": 0.12}, "agreement": "The 4 methods with dispersion span 0.12 eV, or 109% of r²SCAN+rVV10's value. RPBE, without dispersion, has the same sign as r²SCAN+rVV10."}, {"quantity": "energy for the atom to leave with its ligands", "definition": "[the surface with 2 I on its Ga atom and 2 F fewer] → [the surface without its Ga atom and 3 F] + GaFI₂", "eV": {"r²SCAN+rVV10": 3.79, "HSE06-D3(BJ)": 3.33, "rev-vdW-DF2": 2.87, "RPBE": 0.59, "ωB97M-V": 3.59}, "agreement": "The 4 methods with dispersion agree on the sign, and span 0.92 eV, or 24% of r²SCAN+rVV10's value. RPBE, without dispersion, has the same sign as r²SCAN+rVV10."}, {"quantity": "energy for the atom to leave as its plain halide", "definition": "[the starting surface] → [the surface without its Ga atom and 3 F] + GaF₃", "eV": {"r²SCAN+rVV10": 4.76, "HSE06-D3(BJ)": 4.23, "rev-vdW-DF2": 3.73, "RPBE": 2.28, "ωB97M-V": 4.55}, "agreement": "The 4 methods with dispersion agree on the sign, and span 1.03 eV, or 22% of r²SCAN+rVV10's value. RPBE, without dispersion, has the same sign as r²SCAN+rVV10."}, {"quantity": "energy of the whole removal from this site", "definition": "[the starting surface] + 2 HI → [the surface without its Ga atom and 3 F] + GaFI₂ + 2 HF", "eV": {"r²SCAN+rVV10": 3.55, "HSE06-D3(BJ)": 2.84, "rev-vdW-DF2": 2.54, "RPBE": 1.09, "ωB97M-V": 3.35}, "agreement": "The 4 methods with dispersion agree on the sign, and span 1.01 eV, or 28% of r²SCAN+rVV10's value. RPBE, without dispersion, has the same sign as r²SCAN+rVV10."}, {"quantity": "energy of the vacancy's healing", "definition": "[the surface without its Ga atom and 3 F] → [the surface without its Ga atom and 3 F, with its other metal atoms free to change sites]", "eV": {"r²SCAN+rVV10": -1.06, "HSE06-D3(BJ)": -1.05, "rev-vdW-DF2": -1.06, "RPBE": -1.36, "ωB97M-V": -1.1}, "agreement": "The 4 methods with dispersion agree on the sign, and span 0.05 eV, or 5% of r²SCAN+rVV10's value. RPBE, without dispersion, has the same sign as r²SCAN+rVV10."}, {"quantity": "energy of the whole removal from the bulk crystal", "definition": "[one Ga atom's share of the bulk crystal] + 2 HI → GaFI₂ + 2 HF", "eV": {"r²SCAN+rVV10": 1.72, "HSE06-D3(BJ)": 1.14, "rev-vdW-DF2": 1.03, "RPBE": -0.05, "ωB97M-V": 1.55}, "agreement": "The 4 methods with dispersion agree on the sign, and span 0.69 eV, or 40% of r²SCAN+rVV10's value. RPBE, without dispersion, has the opposite sign to r²SCAN+rVV10."}, {"quantity": "dimerisation energy of the product", "definition": "2 GaFI₂ → (GaFI₂)₂", "eV": {"r²SCAN+rVV10": -1.63, "HSE06-D3(BJ)": -1.51, "rev-vdW-DF2": -1.31, "RPBE": -0.86, "ωB97M-V": -1.6}, "agreement": "The 4 methods with dispersion agree on the sign, and span 0.32 eV, or 20% of r²SCAN+rVV10's value. RPBE, without dispersion, has the same sign as r²SCAN+rVV10."}, {"quantity": "energy to take up the last ligand from another reagent", "definition": "[the surface with 1 I on its Ga atom and 1 F fewer] + SiI₄ → [the surface with 2 I on its Ga atom and 2 F fewer] + SiFI₃", "eV": {"r²SCAN+rVV10": -0.46, "HSE06-D3(BJ)": -0.37, "rev-vdW-DF2": -0.43, "RPBE": 0.08, "ωB97M-V": -0.45}, "agreement": "The 4 methods with dispersion agree on the sign, and span 0.09 eV, or 20% of r²SCAN+rVV10's value. RPBE, without dispersion, has the opposite sign to r²SCAN+rVV10."}, {"quantity": "energy of the whole removal from this site by that reagent", "definition": "[the starting surface] + 2 SiI₄ → [the surface without its Ga atom and 3 F] + GaFI₂ + 2 SiFI₃", "eV": {"r²SCAN+rVV10": 2.41, "HSE06-D3(BJ)": 2.09, "rev-vdW-DF2": 1.54, "RPBE": 0.13, "ωB97M-V": 2.2}, "agreement": "The 4 methods with dispersion agree on the sign, and span 0.87 eV, or 36% of r²SCAN+rVV10's value. RPBE, without dispersion, has the same sign as r²SCAN+rVV10."}], "notes": ["In the search for the surface with 1 I on its Ga atom and 1 F fewer, the learned potential met a form 0.16 eV below its own lowest, in which a ligand was no longer bonded to the reacting atom, and which DFT didn't calculate. That form was passed over, so the state may be metastable.", "In the search for the surface with 2 I on its Ga atom and 2 F fewer, the learned potential met a form 0.97 eV below its own lowest, in which a ligand broke up or bonded to another atom than a metal's, and which DFT didn't calculate. That form was passed over, so the state may be metastable.", "The energies of leaving and removal are to the vacancy at the atom's own site. Adding the energy of healing gives them once its neighbours have moved."], "states": {"about": "All of these are r²SCAN+rVV10's, unless a key names another method. An atom's number is its place in the cell, and a bonded neighbour is any atom within about 1.3 times the sum of the covalent radii. A slab's gap and edges are those of the whole thin slab at its k-points, surface states and underside included, so they aren't the material's own. Where a molecule has no bound empty level, its LUMO is a state of its box. The dipole is the whole cell's, and is positive where its positive end is on top. Numbers differ from state to state. Positions are those of the reacting atom, its ligands and their bonded neighbours, or of the atoms around a vacancy, with the vacuum along +z.", "each": [{"state": "the starting surface", "formula": "Ga₄₈F₁₄₄", "bonded_neighbours_Å": {"Ga44": "F173 1.83, F96 1.84, F172 1.84, F171 1.85, F175 1.85"}, "bonds_that_tie_it_to_the_surface_Å": {"Ga44": [1.83, 1.84, 1.84, 1.85, 1.85]}, "bader_charges_e": {"Ga44": 2.23}, "gap_eV": {"r²SCAN+rVV10": 4.49, "HSE06-D3(BJ)": 6.03}, "band_edges_from_the_vacuum_eV": {"r²SCAN+rVV10": {"highest_filled": -10.25, "lowest_empty": -5.76}, "HSE06-D3(BJ)": {"highest_filled": -11.43, "lowest_empty": -5.4}}, "dipole_e_Å": 0.0, "positions_Å": "Ga44 1.17 7.77 14.68; F96 -0.48 7.32 15.37; F171 2.97 8.10 14.45; F172 1.01 9.45 15.44; F173 0.60 8.18 12.99; F175 1.55 5.98 14.48"}, {"state": "the surface with 1 I on its Ga atom and 1 F fewer", "formula": "Ga₄₈IF₁₄₃", "other_starts_relaxed_by_dft_lie_higher_by_eV": [0.5, 0.95, 1.18], "bonded_neighbours_Å": {"Ga44": "F172 1.88, F96 1.88, F175 1.89, F173 1.91, F171 1.92, I192 2.83"}, "bonds_that_tie_it_to_the_surface_Å": {"Ga44": [1.88, 1.88, 1.89, 1.91, 1.92]}, "ligands'_bonds_to_metal_atoms_Å": ["I: I192–Ga44 2.83, I192–Ga46 2.64"], "rise_from_its_starting_place_Å": 0.17, "bader_charges_e": {"Ga44": 2.1, "I192": -0.28}, "gap_eV": {"r²SCAN+rVV10": 2.96, "HSE06-D3(BJ)": 3.83}, "dipole_e_Å": 0.5}, {"state": "the surface with 2 I on its Ga atom and 2 F fewer", "formula": "Ga₄₈I₂F₁₄₂", "bonded_neighbours_Å": {"Ga44": "F171 1.87, F170 1.89, F174 1.89, F172 1.92, I191 2.75, I192 2.95"}, "bonds_that_tie_it_to_the_surface_Å": {"Ga44": [1.87, 1.89, 1.89, 1.92]}, "ligands'_bonds_to_metal_atoms_Å": ["I: I191–Ga15 2.62, I191–Ga44 2.75", "I: I192–Ga44 2.95, I192–Ga46 2.62"], "rise_from_its_starting_place_Å": 0.28, "bader_charges_e": {"Ga44": 1.93, "I191": -0.23, "I192": -0.32, "sum over the ligands": -0.55}, "gap_eV": {"r²SCAN+rVV10": 2.97, "HSE06-D3(BJ)": 3.82}, "band_edges_from_the_vacuum_eV": {"r²SCAN+rVV10": {"highest_filled": -8.01, "lowest_empty": -5.03}, "HSE06-D3(BJ)": {"highest_filled": -8.49, "lowest_empty": -4.67}}, "dipole_e_Å": 0.87, "positions_Å": "Ga15 -2.77 7.76 15.02; Ga44 1.39 7.81 14.97; Ga46 4.77 7.74 15.04; F170 3.07 8.17 14.17; F171 0.99 9.61 15.31; F172 0.66 8.03 13.21; F174 1.58 5.97 14.57; I191 -0.75 7.43 16.65; I192 3.31 8.01 17.20"}, {"state": "HI", "formula": "HI", "bonded_neighbours_Å": {"H1": "I2 1.61"}, "bader_charges_e": {"H1": -0.06, "I2": 0.06}}, {"state": "HF", "formula": "HF", "bonded_neighbours_Å": {"H1": "F2 0.92"}, "bader_charges_e": {"H1": 0.72, "F2": -0.72}}, {"state": "the surface without its Ga atom and 3 F", "formula": "Ga₄₇F₁₄₁", "other_starts_relaxed_by_dft_lie_higher_by_eV": [0.08, 0.1, 0.12, 0.19], "bonded_neighbours_Å": {"F170": "Ga40 1.77", "F172": "Ga44 1.72", "F95": "Ga15 1.73", "Ga47": "F180 1.72, F158 1.84, F173 1.89, F166 1.92, F76 1.93", "Ga44": "F172 1.72, F168 1.85, F169 1.89, F98 1.91, F171 1.92", "Ga45": "F179 1.72, F140 1.83, F127 1.86, F148 1.94, F167 1.97", "Ga31": "F174 1.86, F138 1.87, F141 1.90, F139 1.91, F137 1.92, F140 1.94"}, "gap_eV": {"r²SCAN+rVV10": 4.33, "HSE06-D3(BJ)": 5.87}, "dipole_e_Å": 0.64, "positions_Å": "Ga31 8.52 7.81 14.83; Ga44 1.09 4.17 14.93; Ga45 5.00 7.67 15.12; Ga47 1.45 11.27 14.92; F95 12.64 7.85 16.36; F170 0.66 8.26 12.97; F172 1.39 5.84 15.25"}, {"state": "GaFI₂", "formula": "GaI₂F", "bonded_neighbours_Å": {"Ga1": "F2 1.73, I4 2.44, I3 2.44"}, "bader_charges_e": {"Ga1": 1.36, "F2": -0.71, "I3": -0.33, "I4": -0.33}, "homo_lumo_gap_eV": {"r²SCAN+rVV10": 4.22, "HSE06-D3(BJ)": 4.92}, "positions_Å": "Ga1 8.34 8.26 7.86; F2 9.01 8.66 6.31; I3 7.00 6.22 7.98; I4 8.82 9.78 9.70"}, {"state": "GaF₃", "formula": "GaF₃", "bonded_neighbours_Å": {"Ga1": "F4 1.72, F2 1.72, F3 1.72"}, "bader_charges_e": {"Ga1": 2.07, "F4": -0.69}}, {"state": "the surface without its Ga atom and 3 F, with its other metal atoms free to change sites", "formula": "Ga₄₇F₁₄₁", "other_starts_relaxed_by_dft_lie_higher_by_eV": [0.74, 0.94, 0.95, 1.15, 1.26], "bonded_neighbours_Å": {"F172": "Ga45 1.95, Ga44 1.96", "Ga45": "F95 1.85, F170 1.86, F169 1.90, F172 1.95, F97 1.98, F96 1.99", "F169": "Ga45 1.90, Ga47 1.97", "F170": "Ga45 1.86, Ga40 1.89", "F95": "Ga45 1.85, Ga15 1.92", "Ga15": "F174 1.71, F179 1.89, F99 1.90, F177 1.91, F95 1.92", "Ga31": "F139 1.72, F138 1.84, F137 1.90, F166 1.91, F127 2.01", "Ga16": "F102 1.85, F101 1.87, F100 1.89, F177 1.90, F99 1.91, F98 1.93"}, "gap_eV": {"r²SCAN+rVV10": 4.44, "HSE06-D3(BJ)": 5.98}, "dipole_e_Å": 0.3}, {"state": "(GaFI₂)₂", "formula": "Ga₂I₄F₂", "bonded_neighbours_Å": {"Ga1": "F6 1.92, F2 1.92, I4 2.45, I3 2.45", "Ga5": "F2 1.92, F6 1.92, I8 2.45, I7 2.45"}, "bader_charges_e": {"Ga1": 1.44, "Ga5": 1.44, "F6": -0.75, "I8": -0.34}}, {"state": "SiI₄", "formula": "SiI₄", "bonded_neighbours_Å": {"Si1": "I5 2.44, I3 2.44, I2 2.44, I4 2.44"}, "bader_charges_e": {"Si1": 2.04, "I5": -0.51}}, {"state": "SiFI₃", "formula": "SiI₃F", "bonded_neighbours_Å": {"Si1": "F2 1.58, I5 2.42, I3 2.42, I4 2.42"}, "bader_charges_e": {"Si1": 2.5, "F2": -0.87, "I5": -0.54}}]}, "run_times": ["r²SCAN+rVV10 relaxation in our DFT code, with the learned potential PET-MAD choosing the steps, 17 runs (188 to 192 atoms): 59 to 574 s each on 16 vCPUs (AMD EPYC, AMD EPYC 9755, Intel Xeon).", "r²SCAN+rVV10 single point in our DFT code, with a search for lower electronic states, 17 runs (188 to 192 atoms): 98 to 472 s each on 16 vCPUs (AMD EPYC, AMD EPYC 9755, Intel Xeon).", "search for low forms with the learned potential PET-MAD and D3(BJ), 7 runs (188 to 192 atoms): 2,284 to 4,671 s each on 16 vCPUs (AMD EPYC, Intel Xeon).", "search for low forms with the learned potential PET-MAD and D3(BJ) (192 atoms): 2,441 s on 32 vCPUs (Intel Xeon).", "rev-vdW-DF2 single point in our DFT code, with a search for lower electronic states, 5 runs (188 to 192 atoms): 71 to 408 s each on 16 vCPUs (AMD EPYC, AMD EPYC 9755, Intel Xeon).", "RPBE single point in our DFT code, with a search for lower electronic states, 5 runs (188 to 192 atoms): 50 to 184 s each on 16 vCPUs (AMD EPYC, AMD EPYC 9755, Intel Xeon).", "HSE06-D3(BJ) single point in our DFT code, with a search for lower electronic states, 2 runs (188 to 192 atoms): 20 to 21 s each on one H200.", "ωB97M-V single point in our DFT code, with a search for lower electronic states (192 atoms): 58 s on one H200.", "HSE06-D3(BJ) single point in our DFT code, with a search for lower electronic states, 3 runs (188 to 192 atoms): 21 to 22 s each on one H100.", "ωB97M-V single point in our DFT code, with a search for lower electronic states, 4 runs (188 to 192 atoms): 59 to 70 s each on one H100.", "search for a molecule's low forms with the learned potential OrbMol-v2, 7 runs (2 to 7 atoms): 9 to 25 s each on 8 vCPUs (AMD EPYC, Intel Xeon).", "r²SCAN+rVV10 relaxation of a molecule in our DFT code, with the learned potential OrbMol-v2 choosing the steps, 7 runs (2 to 8 atoms): 12 to 29 s each on 16 vCPUs (AMD EPYC, Intel Xeon).", "r²SCAN+rVV10 single point of a molecule in our DFT code, with a search for lower electronic states, 6 runs (2 to 5 atoms): 29 to 197 s each on 8 vCPUs (AMD EPYC, Intel Xeon).", "rev-vdW-DF2 single point of a molecule in our DFT code, with a search for lower electronic states, 6 runs (2 to 5 atoms): 18 to 135 s each on 8 vCPUs (AMD EPYC, Intel Xeon).", "RPBE single point of a molecule in our DFT code, with a search for lower electronic states, 6 runs (2 to 5 atoms): 9 to 48 s each on 8 vCPUs (AMD EPYC, Intel Xeon).", "HSE06-D3(BJ) single point of a molecule in our DFT code, with a search for lower electronic states, 3 runs (2 to 4 atoms): 19 to 23 s each on 8 vCPUs (AMD EPYC).", "ωB97M-V single point of a molecule in our DFT code, with a search for lower electronic states, 3 runs (2 to 4 atoms): 61 to 90 s each on 8 vCPUs (AMD EPYC).", "HSE06-D3(BJ) single point of a molecule in our DFT code, with a search for lower electronic states, 2 runs (4 to 8 atoms): 27 to 40 s each on 16 vCPUs (AMD EPYC).", "ωB97M-V single point of a molecule in our DFT code, with a search for lower electronic states, 2 runs (4 to 8 atoms): 91 to 228 s each on 16 vCPUs (Intel Xeon).", "r²SCAN+rVV10 single point of a molecule in our DFT code, with a search for lower electronic states (8 atoms): 122 s on 16 vCPUs (Intel Xeon).", "rev-vdW-DF2 single point of a molecule in our DFT code, with a search for lower electronic states (8 atoms): 26 s on 16 vCPUs (Intel Xeon).", "RPBE single point of a molecule in our DFT code, with a search for lower electronic states (8 atoms): 36 s on 16 vCPUs (Intel Xeon).", "HSE06-D3(BJ) single point of a molecule in our DFT code, with a search for lower electronic states, 2 runs (5 atoms): 11 to 17 s each on one H200.", "ωB97M-V single point of a molecule in our DFT code, with a search for lower electronic states, 2 runs (5 atoms): 18 to 20 s each on one H200.", "r²SCAN+rVV10 single point of the bulk crystal in our DFT code, with a search for lower electronic states (8 atoms): 5 s on 16 vCPUs (AMD EPYC).", "rev-vdW-DF2 single point of the bulk crystal in our DFT code, with a search for lower electronic states (8 atoms): 5 s on 16 vCPUs (AMD EPYC).", "RPBE single point of the bulk crystal in our DFT code, with a search for lower electronic states (8 atoms): 4 s on 16 vCPUs (AMD EPYC).", "HSE06-D3(BJ) single point of the bulk crystal in our DFT code, with a search for lower electronic states (8 atoms): 56 s on 16 vCPUs (AMD EPYC).", "ωB97M-V single point of the bulk crystal in our DFT code, with a search for lower electronic states (8 atoms): 18 s on one H200."]}